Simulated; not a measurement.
{"formula": "Cu3NiO(PO4)2", "space_group": "P2_1/c", "property": "magnetic ground state among collinear orders", "method": {"name": "r²SCAN+U (U = 3 eV on Cu and 2.4 eV on Ni)", "program": "dft", "known_error": "On oxides and halides with a U in our tests, it told rightly whether a magnet has a net moment or is an antiferromagnet in 158 of 184, missed measured ordered moments by 0.3 μB on average, and gave an order to 10 of 11 that really have none. Its competing phases and elements may have used one too. Put on one zero, their energies agreed within 0.13 meV per atom in nine of ten, but about one magnetic run in fifty ended in another state."}, "notes": ["The moments are spins alone, and a site's is that within a sphere whose radius is about 0.4 of its atom's shortest bond.", "A label such as Cu1 counts that element's sites, in the structure's order.", "In our tests on ten oxides and oxychlorides of divalent Cu, the gap in r²SCAN with a U missed measured ones by 0.4 eV on average, and was from 1.0 too narrow to 0.4 too wide.", "Where Cu is beyond divalent, the gap and the moments can be false: r²SCAN with a U gave both to LaCuO₃, whose films are paramagnetic metals (Wang et al., arXiv:2504.07369, 2025)."], "caution": "Some of these results are doubtful; see the notes after them.", "structure": {"cell": {"a": 8.214, "b": 9.865, "c": 9.761, "beta": 126.38}, "sites": [["Cu", "4e", 0.0761, 0.0521, 0.4017], ["Cu", "4e", 0.2593, 0.1891, 0.2522], ["Cu", "4e", 0.4222, 0.6072, 0.875], ["Ni", "4e", 0.2691, 0.6446, 0.5018], ["P", "4e", 0.0319, 0.1569, 0.864], ["P", "4e", 0.3887, 0.5989, 0.2465], ["O", "4e", 0.0038, 0.752, 0.2832], ["O", "4e", 0.1088, 0.019, 0.8521], ["O", "4e", 0.1642, 0.5629, 0.108], ["O", "4e", 0.1662, 0.6351, 0.6543], ["O", "4e", 0.1781, 0.2354, 0.0292], ["O", "4e", 0.3195, 0.062, 0.4214], ["O", "4e", 0.4146, 0.6779, 0.3942], ["O", "4e", 0.4501, 0.6923, 0.155], ["O", "4e", 0.4864, 0.53, 0.6974]], "relaxed_in": "r²SCAN+U (U = 3 eV on Cu and 2.4 eV on Ni)", "starting_structure": "a calculated one from the Materials Project"}, "values": {"magnetic_order": "antiferromagnetic", "kind_of_order_is_decided_in_this_method": true, "net_moment_μB_per_formula_unit": 0.0, "site_moments_μB": {"Cu1": [0.72, -0.72], "Cu2": [0.7, -0.7], "Cu3": [0.71, -0.71], "Ni": [1.73, -1.73], "O1": [0.04, -0.04], "O3": [0.06, -0.06], "O4": [0.06, -0.06], "O5": [0.04, -0.04], "O6": [0.15, -0.15], "O8": [0.03, -0.03], "O9": [0.03, -0.03]}, "list_of_orders": [{"order": "the ground state's order (spins opposed in none of the Cu3–Cu3 pairs at 2.91 Å, all of the Cu1–Cu2 pairs at 2.96 Å, none of the Cu1–Cu1 pairs at 3.03 Å and none of the Cu3–Ni pairs at 3.08 Å)", "energy_meV_per_magnetic_atom": -9.6}, {"order": "spins opposed in none of the Cu3–Cu3 pairs at 2.91 Å, all of the Cu1–Cu2 pairs at 2.96 Å, all of the Cu1–Cu1 pairs at 3.03 Å and none of the Cu3–Ni pairs at 3.08 Å", "energy_meV_per_magnetic_atom": -7.9}, {"order": "spins opposed in none of the Cu3–Cu3 pairs at 2.91 Å, all of the Cu1–Cu2 pairs at 2.96 Å, all of the Cu1–Cu1 pairs at 3.03 Å and all of the Cu3–Ni pairs at 3.08 Å", "energy_meV_per_magnetic_atom": -7.5}, {"order": "spins opposed in all of the Cu3–Cu3 pairs at 2.91 Å, none of the Cu1–Cu2 pairs at 2.96 Å, none of the Cu1–Cu1 pairs at 3.03 Å and none of the Cu3–Ni pairs at 3.08 Å", "energy_meV_per_magnetic_atom": -4.3}, {"order": "Cu opposed to Ni (spins opposed in none of the Cu3–Cu3 pairs at 2.91 Å, none of the Cu1–Cu2 pairs at 2.96 Å, none of the Cu1–Cu1 pairs at 3.03 Å and all of the Cu3–Ni pairs at 3.08 Å)", "energy_meV_per_magnetic_atom": -3.4}, {"order": "parallel spins", "energy_meV_per_magnetic_atom": 0}]}, "ground_state": {"method": "r²SCAN+U", "program": "dft", "energy_above_hull_meV_per_atom": 0}, "notes_on_the_results": {"notes": ["By their coarse meshes of k-points, the list's energies can be several meV off.", "Spins are parallel out to 2.89 Å, and opposed in all of the Cu1–Cu2 pairs at 2.97 Å and in none of the Cu1–Cu1 pairs at 3.02 Å.", "This is the lowest state found from 64 collinear starts. The list's distances and energies, per Cu or Ni atom, are from rougher runs with fewer k-points, on the structure relaxed from parallel spins. With the two compared states relaxed and with the full k-points, this state lies 10.6 meV per Cu or Ni atom below parallel spins. The list leaves out further states, from −7.5 up.", "The electrons with a U may settle in several states, and this is the lowest that a search found in this cell."]}}